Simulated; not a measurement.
{"formula": "NdN", "space_group": "Fm-3m", "property": "a calculation that gave no result", "of": "an insulator's optical gap, which is its quasiparticle gap less the exciton's binding", "method": {"name": "G₀W₀ with the Bethe–Salpeter equation, starting from the crystal as relaxed in r²SCAN", "program": "dft", "in_general": "The lowest singlet exciton's binding energy is taken off G₀W₀'s gap from r²SCAN, which copper can make 1 eV too low. Spin–orbit coupling, phonons and the ions' screening are left out. The result missed 45 measured optical gaps above 3 eV by 0.4 eV on average, against HSE06's 0.8. It was 0.3 eV too high in d⁰ and f⁰ oxides under 5 eV, probably partly because our basis is incomplete, and averaged 0.3 too low above 5 eV. The DFT code calculates the quasiparticle levels and solves the equation. Our own scripts extrapolate both in k-points and basis, subtract the binding from the gap, and use the Wannier–Mott formula for an exciton that is too wide.", "caveats": ["Our PAW files hold the 4f electrons of Nd in the core, as those of a trivalent ion, so its 4f moments and levels are left out unless a method treats that shell by name."]}, "notes": ["Its times may leave out other runs that it had begun."], "structure": {"cell": {"a": 5.156}, "sites": [["Nd", "4a", 0, 0, 0], ["N", "4b", 0.5, 0.5, 0.5]], "relaxed_in": "r²SCAN", "starting_structure": "a measured one from the Crystallography Open Database"}, "notes_on_the_results": {"notes": ["The basis couldn't be extrapolated, since the starting functional has too narrow a gap, or doesn't converge, on the coarser k-meshes to which we limit that step. It counts as no value, but on 1000 k-points and with nothing extrapolated, the start's gap was 0.12 eV, and G₀W₀'s was 0.05."]}, "run_times": {"this_calculation": ["G₀W₀@r²SCAN quasiparticle energies with their ground state, 2 runs (2 atoms, 86 bands, 100 eV screening cutoff): 3 s (4×4×4 k-mesh) and 5 s (128 k-points) on 4 vCPUs (AMD EPYC).", "G₀W₀@r²SCAN quasiparticle energies with their ground state, 2 runs (2 atoms, 86 bands, 100 eV screening cutoff): 7 s (8×8×8 k-mesh) and 12 s (10×10×10 k-mesh) on 4 vCPUs (AMD EPYC).", "r²SCAN ground state for G₀W₀, unfinished (2 atoms, 16 k-points): 1 s on 4 vCPUs (AMD EPYC).", "Together these used 1.9 vCPU-minutes."]}}